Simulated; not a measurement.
{"formula": "BaCu2Sb3", "space_group": "I4/mmm", "property": "Bader charges", "method": {"name": "r²SCAN+rVV10, with Bader's analysis of the density", "program": "our DFT code", "known_error": "In our tests on over 100 crystals, our DFT code's and VASP's mean charges of an element differed by 0.01 e in the median, and by about 0.3 e at most, in perchlorates, where our DFT code's match a calculation with all the electrons."}, "notes": ["Sites are numbered by element in the order of the structure's list, and are given only where an element's atoms differ by 0.05 e or more.", "A Bader charge is not an oxidation state: in a salt it's usually smaller, and in an alloy it also counts how the atoms share the space.", "Our own script averages the atoms' charges, and gives any maximum of the density on a bond between two like atoms of a non-metal or metalloid to those atoms.", "Electrons between the atoms, as in an electride, count as an atom's unless the density has a maximum there.", "The values leave out spin–orbit coupling."], "structure": {"cell": {"a": 4.762, "c": 26.041}, "sites": [["Ba", "4e", 0, 0, 0.1558], ["Cu", "4d", 0, 0.5, 0.25], ["Cu", "4e", 0, 0, 0.4007], ["Sb", "4e", 0, 0, 0.3011], ["Sb", "8g", 0, 0.5, 0.054]], "relaxed_in": "r²SCAN+rVV10", "starting_structure": "a calculated one from the Alexandria database"}, "values": {"mean_charges_e": {"Ba": 1.25, "Cu": -0.09, "Sb": -0.36}, "charges_of_unlike_sites_e": {"Cu1": -0.06, "Cu2": -0.12, "Sb1": -0.73, "Sb2": -0.17}, "mean_basin_volumes_Å3": {"Ba": 25.6, "Cu": 16.4, "Sb": 29.8}}, "ground_state": {"method": "r²SCAN+rVV10", "program": "our DFT code", "energy_above_hull_meV_per_atom": 78, "magnetic_order": "none"}, "run_times": {"this_property": ["Our DFT code, r²SCAN+rVV10 single point with Bader charges (12 atoms, 288 k-points): 98 s on 4 vCPUs (Intel Xeon)."]}}